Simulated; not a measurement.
{"formula": "Na2SbAsTe4", "space_group": "P2/m", "property": "band gap", "method": {"name": "HSE06, without phonons or spin–orbit coupling, but for the values that name the coupling", "program": "dft", "known_error": "In our tests on 27 semiconductors to which it gave under 1 eV, HSE06 missed the measured gap by 0.2 eV on average."}, "notes": ["HSE06's band edges were sought on its k-mesh, at points where the ground state's bands lie at or near their edges, and where its own levels pointed to a narrower gap. So a place that symmetry doesn't fix is usually taken from those bands, and is only rough.", "The change that spin–orbit coupling makes to the gap is from HSE06 made self-consistent with it.", "In our tests on 16 gaps under 4 eV, HSE06 with the coupling was 0.2 eV narrower than measured on average, and it can be 1 eV narrower in an ionic crystal.", "Coordinates of k are in the reciprocal axes of the conventional cell."], "values": {"band_gap_eV": 0.86, "gap_type": "indirect", "valence_top_at": "near k = (0.5, 0.14, −0.02)", "conduction_bottom_at": "zone-boundary point k = (0, 0, 0.5)", "least_direct_gap_eV": 1.32, "least_direct_gap_at": "near k = (0.35, 0, 0.02)", "band_gap_with_spin_orbit_eV": 0.79, "least_direct_gap_with_spin_orbit_eV": 1.21}, "structure": {"cell": {"a": 7.426, "b": 4.275, "c": 7.879, "beta": 108.19}, "sites": [["Na", "1a", 0, 0, 0], ["Na", "1e", 0.5, 0.5, 0], ["Sb", "1f", 0, 0.5, 0.5], ["As", "1g", 0.5, 0, 0.5], ["Te", "2m", 0.256, 0, 0.7291], ["Te", "2n", 0.2724, 0.5, 0.2791]], "relaxed_in": "r²SCAN+rVV10", "starting_structure": "a calculated one from the Alexandria database"}, "ground_state": {"method": "r²SCAN+rVV10", "program": "dft", "energy_above_hull_meV_per_atom": 30, "band_gap_eV": 0.65, "band_gap_with_spin_orbit_eV": 0.6, "magnetic_order": "none"}, "run_times": {"this_property": ["HSE06 single point with band energies, 2 runs (8 atoms): 16 s (16 k-points, bands at 2 k-points) and 20 s (72 k-points, bands at 9 k-points) on 16 vCPUs.", "HSE06+SOC single point with band energies (8 atoms, 16 k-points, bands at 2 k-points): 1.7 min on 16 vCPUs (Intel Xeon).", "Together these used 37 vCPU-minutes."]}}